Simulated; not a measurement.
{"formula": "K2Pd(SeO4)2", "space_group": "P-1", "property": "band gap", "method": {"name": "HSE06, without phonons or spin–orbit coupling, but for the values that name the coupling", "program": "dft", "known_error": "We have no test on such crystals, and in our tests on nine compounds of Pd, Pt or Ir without moments, none an oxide, fluoride or chloride, HSE06 missed the measured gap by 0.3 eV on average, either way."}, "notes": ["If this gap lies between the filled and the empty d levels of Pd, excitations within that shell can absorb light far below it.", "Coordinates of k are in the reciprocal axes of the conventional cell."], "caution": "The crystal's structure or ground state is in some doubt; see the notes after the results.", "values": {"band_gap_eV": 3.85, "gap_type": "direct", "valence_top_at": "zone-boundary point k = (0.5, 0.5, 0)", "conduction_bottom_at": "zone-boundary point k = (0.5, 0.5, 0)", "least_direct_gap_eV": 3.85, "band_gap_with_spin_orbit_eV": 3.79}, "structure": {"cell": {"a": 5.039, "b": 6.915, "c": 7.566, "alpha": 73.83, "beta": 84.11, "gamma": 71.35}, "sites": [["K", "2i", 0.312, 0.3082, 0.3014], ["Pd", "1a", 0, 0, 0], ["Se", "2i", 0.4063, 0.2641, 0.7915], ["O", "2i", 0.2359, 0.1892, 0.9907], ["O", "2i", 0.2856, 0.7364, 0.1391], ["O", "2i", 0.2543, 0.5105, 0.689], ["O", "2i", 0.4402, 0.1065, 0.6615]], "relaxed_in": "r²SCAN", "starting_structure": "a calculated one from the Open Quantum Materials Database"}, "ground_state": {"method": "r²SCAN", "program": "dft", "energy_above_hull_meV_per_atom": 0, "band_gap_eV": 2.19, "magnetic_order": "none"}, "notes_on_the_results": {"notes": ["The valence bands are as high at the zone-boundary point k = (0.5, 0, 0.5), to within 0.01 eV.", "The gap with spin–orbit coupling is HSE06's, less the 0.06 eV that the coupling takes from the gap in r²SCAN on this structure.", "The remaining notes are on the crystal's structure and ground state.", "The crystal's relaxation moved far from the starting structure."]}, "run_times": {"this_property": ["HSE06 single point with band energies (13 atoms, 60 k-points, bands at 6 k-points): 14 s on 16 vCPUs (AMD EPYC).", "r²SCAN+SOC single point with band energies (13 atoms, 48 k-points, with a search for the band edges over many further k-points): 10 s on 16 vCPUs (AMD EPYC).", "Together these used 6.4 vCPU-minutes.", "Of these, the runs added for a study of the band edges with spin–orbit coupling (methods run: r²SCAN+SOC) used 2.7 vCPU-minutes.", "A calculation may also rest on runs that weren't added for it."]}}